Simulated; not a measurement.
{"material": "amorphous Zn₃₈Ga₃₇In₂₅ oxide", "nominal_atomic_percent": {"Ga": 16.02, "In": 10.82, "O": 56.71, "Zn": 16.45}, "how_its_cells_were_made": "The learned potential PET-MAD-S 1.6 cooled 6 melts of about 98 atoms (starting temperature 2700 to 3700 K) at 60 to 80 K/ps, with its pressure corrected to DFT's, to 45% of their starting temperature, and then to 300 K in a few ps. VASP, in r²SCAN+rVV10 without spin, then relaxed each glass's atoms and volume at 0 K. Springs kept the hot anions from pairing. So fast a quench leaves more disorder than a real glass has, and the composition may really crystallise or unmix.", "cell": "Number 2 of 5. One cell's values scatter about the glass's.", "atoms_in_the_cell": {"Ga": 16, "In": 10, "O": 55, "Zn": 16}, "structure": {"method": "A learned potential's quench, last relaxed in r²SCAN+rVV10 by our DFT code.", "cubic_cell_side_angstrom": 10.723, "positions_angstrom": {"Ga": [[4.59, 0.86, 8.24], [0.83, 10.23, 9.15], [2.82, 4.1, 3.32], [3.13, 0.97, 4.1], [7.08, 4.55, 5.41], [0.38, 1.54, 2.86], [6.25, 8.81, 7.15], [8.9, 8.5, 9.41], [1.73, 4.51, 9.79], [7.85, 3.03, 1.92], [1.54, 2.13, 7.93], [9.76, 4.33, 7.02], [6.53, 0.24, 3.78], [4.87, 3.75, 0.09], [8.95, 0.37, 0.56], [5.97, 5.15, 2.77]], "In": [[3.46, 9.03, 6.36], [9.05, 7.29, 6.45], [6.34, 8.14, 0.73], [0.93, 7.11, 4.39], [5.38, 0.54, 1.2], [9.29, 9.62, 3.64], [4.34, 5.97, 8.56], [1.01, 9.24, 1.55], [3.45, 8.93, 10.16], [8.9, 6.58, 1.68]], "O": [[4.06, 5.28, 2.52], [8.56, 2.12, 0.31], [10.51, 0.57, 4.46], [9.86, 10.01, 9.99], [3.38, 2.01, 7.56], [7.47, 9.22, 8.46], [1.81, 10.55, 10.71], [6.87, 1.45, 2.42], [2.16, 9.09, 8.44], [0.58, 0.56, 7.68], [2.52, 10.68, 5.5], [1.93, 8.59, 3.29], [8.86, 4.56, 1.27], [10.19, 0.16, 1.9], [2.06, 7.51, 6.16], [7.26, 10.23, 0.45], [4.7, 0.17, 3.5], [2.11, 7.75, 0.53], [3.89, 5.08, 6.68], [4.21, 2.07, 0.5], [10.38, 5.84, 3.17], [8.96, 3.49, 5.6], [2.16, 5.81, 8.53], [10.07, 7.87, 8.19], [6.2, 3.97, 1.33], [7.91, 5.53, 6.76], [8.88, 3.61, 8.46], [7.47, 4.17, 3.56], [9.6, 2.64, 3.01], [2.06, 0.76, 2.58], [4.77, 7.84, 7.61], [6.35, 1.61, 8.45], [10.27, 8.64, 5.23], [7.65, 0.59, 5.18], [3.3, 4.73, 10.72], [7.26, 9.37, 3.21], [8.12, 7.41, 10.62], [4.78, 10.51, 9.7], [4.65, 9.28, 1.37], [4.75, 7.18, 10.37], [6.17, 3.2, 6.31], [5.22, 10.42, 6.83], [5.83, 5.74, 4.61], [6.81, 6.81, 2.32], [9.92, 8.31, 2.13], [10.59, 5.84, 6.22], [1.54, 2.63, 9.73], [5.51, 4.36, 9.19], [2.22, 5.39, 4.5], [1.5, 3.26, 2.28], [0.81, 3.54, 7.07], [4.53, 8.14, 4.67], [7.35, 8.27, 5.81], [0.2, 5.02, 10.58], [3.48, 2.75, 4.43]], "Zn": [[3.8, 8.98, 3.11], [6.7, 1.34, 6.57], [6.88, 0.06, 9.38], [0.65, 10.29, 5.89], [2.31, 1.7, 0.62], [4.21, 3.27, 6.22], [6.99, 3.67, 8.24], [9.49, 4.41, 3.99], [1.87, 5.13, 6.53], [9.39, 3.8, 10.24], [3.99, 6.28, 5.11], [3.35, 6.38, 1.04], [9.09, 1.8, 4.83], [6.42, 7.74, 4.18], [1.19, 7.38, 7.95], [0.18, 4.51, 1.71]]}}, "density": {"method": "The volume that VASP's r²SCAN+rVV10 gave after the learned potential's quench.", "known_error": "It was 4% from the measured density (root mean square) in 45 oxide glasses and dense films.", "g_per_cm3": 5.64}, "thermal_conductivity": {"method": "Calculated by the harmonic theory of Allen and Feldman, in r²SCAN+rVV10 without spin, by our plane-wave PAW DFT code. That relaxed the cell's atoms again at its volume, to 0.003 eV/Å, and found its force constants by perturbation theory, at 500 eV and Γ. They were interpolated to 4×4×4 wavevectors, with the long-ranged forces of the Born charges. A mode's diffusivity sums its couplings to the others by the heat flux, and we gave that sum's delta function a Gaussian's standard deviation of 1 meV, which is four spacings of the lower half of the modes. The modes have Bose–Einstein statistics, and the structure is frozen at every temperature. Anharmonicity, the long free paths of sound waves, any electrons' heat and a film's interfaces are left out.", "known_error": "It usually reads low, and it failed its check on films. For about 55 bulk oxide glasses at room temperature, it gave a median 0.8 of the measured value, and 0.65 to 1.1 for eight in ten. About a quarter of those were measured as diffusivities, which we multiplied by our own heat capacities. For 19 oxide and nitride films the median was 0.8 too, but that range was 0.5 to 1.6, and it predicted the changes between one laboratory's films no better than assuming none. In–Zn and In–Ga–Zn oxides read 0.45 to 0.75, and no oxide of Hf or Zr could be checked. Other temperatures are nearly unchecked, and the cold values can be much lower still, as Si₃N₄'s was at 100 K.", "cautions": ["Some of these results are doubtful; see the notes after them."], "at_300_k_w_per_m_k": 0.793, "along_x_y_and_z_at_300_k_w_per_m_k": [0.8, 0.784, 0.794], "by_temperature_w_per_m_k": {"100 K": 0.472, "150 K": 0.605, "200 K": 0.692, "250 K": 0.752, "300 K": 0.793, "400 K": 0.842, "500 K": 0.869, "600 K": 0.885}, "notes_on_the_results": {"cautions": ["In this cell, the Bragg reflections are near or over our limit for a glass, so there may be some crystalline order."]}}, "dielectric_response": {"method": "Perturbation theory in r²SCAN+rVV10 by our DFT code, on a shifted 2×2×2 mesh, with the ions' part from the harmonic modes at Γ. One soft mode can dominate that part in a cell.", "known_error": "These weren't themselves checked against measurements. In 356 oxide cells both constants were a median 2% above those of a method in VASP, whose static constant erred by about 25% against measured oxides. That one was 1.6 to 1.8 times too high for five of nine films with much La or Zr, and only 0.4 to 0.6 of the four highest measured constants, those of Nb₂O₅, SrTa₂O₆, LaLuO₃ and a bismuth borate.", "electronic_dielectric_constant": 3.95, "static_dielectric_constant": 14.1, "mean_born_charges_e": {"Ga": 2.87, "In": 3.18, "O": -2.02, "Zn": 2.1}}, "notes_on_the_results": {"remarks": ["One melt gave no relaxation. The relaxation stalled."]}, "run_times": ["r²SCAN+rVV10 relaxation, perturbation theory with a field and Allen–Feldman sums in our DFT code (97 atoms): 636 s on 16 vCPUs (AMD EPYC)."]}